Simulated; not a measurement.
{"title": "A matched pair for the selective deposition of HfO₂: Hf(NMe₂)₄, with SiMe₃(NMe₂) as the inhibitor, on TaN(100) and on HfO₂", "precursor": "Hf(NMe₂)₄ [tetrakis(dimethylamido)hafnium]", "inhibitor": "SiMe₃(NMe₂) [(dimethylamino)trimethylsilane]", "co-reactant": "H₂O [water]", "series": ["Selective deposition: Hf(NMe₂)₄ [tetrakis(dimethylamido)hafnium], after SiMe₃(NMe₂) [(dimethylamino)trimethylsilane], on two surfaces. The first is each member in turn, and the second is amorphous HfO₂ with 6.7 OH per nm²", "Selective deposition: Hf(NMe₂)₄ [tetrakis(dimethylamido)hafnium], after each inhibitor, on two surfaces. The first is bare cubic TaN(100), distorted, and the second is amorphous HfO₂ with 6.7 OH per nm²"], "method": "Plane-wave PAW DFT, on periodic slabs. Learned potentials quenched any glass and proposed the poses and paths, and r²SCAN+rVV10 refined the lowest, so it gives the structures, bond lengths and charges. The other functionals' energies are single points on those structures, with hybrids only where the slab has a gap. A lower pose or path may exist, and only a few sorts of first reaction were searched. On a layer those were up to three sorts at what is left of the surface, and one attack on the inhibitor.", "known_errors": "Such calculations failed our test of whether they predict a measured selectivity. A kinetic rule, which we fixed beforehand, turned their energies into a call of growth on one surface, on the other, or with no selectivity. It was right for 22 of 50 published cases (44%), where always saying “no selectivity” is right for 25. Of the 25 selective cases it got 6 and had 3 backwards, and it called 9 of the other 25 selective. Where all the functionals agreed it was right for 19 of 38. On 24 further cases it got 11, as does that same guess. This tests the slabs, the energies and that rule together, and says nothing of any one energy's accuracy. The simpler comparisons of rates that are given here weren't tested themselves, and neither they nor the methods' agreement should be read as a forecast of whether or where a film grows. Each surface is one small, ideal patch, which is taken to stay as it is. A rate is that of the most reactive site that was found, however scarce, so a face with few such sites can seem as reactive as one with many. Steps, grain boundaries, dirt, later reactions, the precursor's decomposition in the gas and the growth of nuclei are left out, so a ratio of first steps' rates isn't a film's selectivity. This method's transition states missed our check against measurements: r²SCAN+rVV10 put 18 of 19, mostly of small molecules on silicon and metals, lower against the gas than experiments do, and was off by 0.38 eV on average (76% of their mean size, or 3.7 decades in a rate at 250 °C), and rev-vdW-DF2 by 0.30 eV (59%). A second check judged r²SCAN+rVV10's mean errors by pass marks that we fixed beforehand. Its measurements are mostly of small molecules, and its desorptions mostly of weakly bound ones, near 200 K. The 55 free-energy barriers to desorption from metals were 22% off, mostly too high, which passes, but is no better than guessing one value for all (rev-vdW-DF2 was 30% off, mostly too low, and misses). Without Au and Ag r²SCAN+rVV10's error is 32%, which would miss. The 31 on bare oxides and graphite were 18% off, which passes (rev-vdW-DF2 was 29% off, and misses). The 20 prefactors of desorption were 1.5 decades off, mostly too high, which only just passes, but is no better than guessing one value for all. The 16 free-energy barriers to a first reaction on metals were 26% off, mostly too low, which misses (rev-vdW-DF2 was 26% off, mostly too low, and misses). The 14 free-energy barriers to a layer's decomposition on metals were 51% off, mostly too high, which misses, and is no better than guessing one value for all (rev-vdW-DF2 was 50% off, and misses). The worst was four times too high, in a perfect layer that left its fragments no free site, and 3 more layers gave no value. The 10 chances that a precursor reacts at a collision were 4.2 decades off, too high in 8, which misses, and is no better than guessing one value for all (rev-vdW-DF2 was 4.0 decades off, too high in 8, and misses). About half of those references are our estimates from the dose that saturates a face, whereas the calculation is for its best site. The 12 chances that H₂ or CH₄ reacts at a collision with a metal were 1.6 decades off, too high in 12, which passes (rev-vdW-DF2 was 1.0 decades off, too high in 10, and passes). The 43 full layers' densities were 27% off, which misses. On metals the outcome was right for 42 of 43 molecules that react on heating, and 18 of 27 that leave whole, which misses. Another 5 of its slowest cases hadn't ended. No rate was checked for a precursor of Mo, Ru or Hf, on a native oxide, or for any precursor on a layer. The TaN(100) slab isn't in its lowest form. The values here count from the slab as it was prepared, unless they say otherwise. We didn't test whether a state has taken a lower form. Our TaN(100) has only three planes, which may be too few. ", "definitions": "Energies are electronic ones, in eV, with no zero-point term. A binding energy, a top and a reaction energy count from the surface and the molecule apart, and are negative where they lie lower. A reaction's top is its highest saddle, or what stands in for one, and its products may lie higher still. Its barrier is that top above the whole molecule's bound state, as it's given. No barrier was searched between that state and the gas or a path's start, so the desorption barrier is taken as the binding's size. A reaction's values are those of the site where its path was followed, and its product may lie lower at another. A table of the fastest reaction's rates takes each method's own fastest at each temperature. But on a layer each reaction's way in from the gas was followed too, and gives the top where it's the harder step. A layer's loss counts from the intact layer, with any co-reactant apart. It's that of one of the better-held molecules, so a weaker one may go sooner, and the last ones later. A method that has no value for it is given r²SCAN+rVV10's in the fates. Those and the uptakes are a freshly dosed layer's, before any co-reactant. A star marks what is bound to the surface, and ·H a molecule or ligand that has taken up a hydrogen.", "rates": {"about": "Rates are by transition-state theory, from each named method's energies on r²SCAN+rVV10's structures, with a value for each temperature. The spread is the range of the methods' logarithms. rev-vdW-DF2 and optB88-vdW are close kin, so their agreement shows little. Gases are ideal, with their translation, rigid rotation, symmetry number and spin. Calculated vibrations are r²SCAN+rVV10's harmonic ones, of the whole molecule and of the surface's light atoms that it engages. A small imaginary one counts as real, and any under 50 cm⁻¹ is raised to that. Estimated vibrations come from a rule of ours, which turns a gas's rigid motions into soft vibrations and is fitted to calculated ones, so their prefactors are only typical ones. On 919 calculated states, most of them outside that fit, it misses the free energy's thermal part by 12% on average (about 13-fold in a rate at 280 °C), and by far more with bulky ligands, so it's shifted to match a like calculated state where there is one. For a bulky precursor that is bonded or reacting on an insulator's layer, that shift instead comes from fits of ours to how tightly its structure is held, made on about 4,000 calculated states. With each face left out in turn, they miss those states' thermal part by 5% on average (about threefold in a rate at 250 °C). They're less sure in the most crowded states, and at a top that is no saddle. On a conductor's layer the same fits are used, and are less sure, since they were made on insulators. They're corrected there by half of their mean miss on the clean face, for that precursor or else for others. Every site is taken to cover 0.2 nm², to match the calculated one, to ignore its neighbours and to trap each molecule that strikes it while it's empty. Desorption follows from that by detailed balance. “At once” marks a constant over kT/h, about 10¹³ s⁻¹, where this theory fails and no spread is given. A reaction's rate is how fast an unreacted site is converted for good, if that were its only reaction. A product can fall back until its by-product leaves, or until a further step uses it up, which is assumed to take a second. Only the time that a site spends unreacted is counted, so a rate can exceed that step's. A layer's group that leaves as a molecule counts as lost only once it's in the gas. An H atom that splits off an arriving molecule on a metal is assumed not to return. The rate includes the wait for a molecule, so it can't exceed the collisions, and methods that all reach that limit may still differ on the barrier. Tunnelling, other conformers and a weakly bound molecule's free gliding are left out, so the spread isn't the whole error. These are single steps on an ideal face, and not rates of growth.", "celsius": [150, 250, 350], "pressures_Pa": {"precursor": 10, "inhibitor": 100, "co-reactant": 100}}, "surfaces": {"TaN(100)": {"is": "bare cubic TaN(100), distorted", "note": "Real cubic TaN has vacancies. This perfect, thin slab distorts, which lifts one top N in four and lowers the energy by about 0.17 eV for each top Ta. That pattern is this cell's, not a measured one, and an adsorbate can change it.", "work_function_eV": {"r²SCAN+rVV10": 3.34}}, "HfO₂": {"is": "amorphous HfO₂ with 6.7 OH per nm²", "note": "This is one patch of 1.2 nm² of one glass, whose sites differ from each other and from other patches'.", "slab's_band_edges_from_the_vacuum_eV": {"r²SCAN+rVV10": {"highest_filled": -5.69, "lowest_empty": -1.4}, "HSE06-D3(BJ)": {"highest_filled": -6.39, "lowest_empty": -1.07}}}}, "precursor_on_the_clean_surfaces": {"TaN(100)": {"cell": "1.54 nm², 96 atoms before the gas, 3×3 k-points and 510 eV", "doubts": ["Some of these results are doubtful; see the notes after them."], "whole_molecule": {"held_by": "1 bond between its Hf and the face's N and 3 bonds between its N and the face's Ta", "shortest_distances_Å": {"its Hf to the face's N": 2.03, "its N to the face's Ta": 2.22}, "its_most_stretched_bond": "Hf–N, by 14%", "bader_charge_of_the_bound_molecule_e": -0.27, "binding_energy_eV": {"r²SCAN+rVV10": -4.35, "rev-vdW-DF2": -3.4, "optB88-vdW": -3.75, "spread": "0.95 eV (22%)"}, "vibrations": "calculated", "desorption": {"log10_rate_constant_per_second": {"r²SCAN+rVV10": [-26.6, -16.9, -10.4], "rev-vdW-DF2": [-15.3, -7.8, -2.7], "optB88-vdW": [-19.4, -11.1, -5.5], "spread": [11.3, 9.1, 7.7]}}}, "fastest_reaction_by_r²SCAN+rVV10_at_250_C": {"equation": "Hf(NMe₂)₄ → C₈H₂₃HfN₄* + H*, by C–H scission, on the face's metal atoms", "doubts": ["Its top is the highest structure on the lowest way through all that DFT's search calculated, and may be no true saddle.", "Some of these results are doubtful; see the notes after them."], "sort": "scission of one of its C–H bonds on the face's metal atoms", "lengths_at_its_top_Å": {"C–H, parting": 1.41}, "bader_charge_of_the_gas's_atoms_at_its_end_e": -1.15, "reaction_energy_eV": {"r²SCAN+rVV10": -4.74, "rev-vdW-DF2": -3.88, "optB88-vdW": -4.1, "spread": "0.86 eV (18%)"}, "vibrations": "calculated", "notes_on_the_results": {"doubts": ["An approximate top stands in for its transition state, so its rate is rough. By r²SCAN+rVV10 at 250 °C its H could return within a second, so its rate holds only if that H is carried off.", "Its reaction energy is that of a lower form of the product, to which no way was calculated."]}}, "other_reactions": [{"equation": "Hf(NMe₂)₄ → Hf(NMe₂)₃* + NMe₂*", "r²SCAN+rVV10": {"reaction_energy_eV": -4.38}, "notes_on_the_results": {"doubts": ["At 250 °C its product mostly falls back."]}}, {"equation": "Hf(NMe₂)₄ → C₈H₂₃HfN₄* + H*, by C–H scission, with the H going to the face's N", "no_result": "DFT followed it, but its top, its product or its rate was unsound, so its values are left out. As calculated it wasn't clearly faster than those that are given, though it might be."}], "notes_on_the_results": {"doubts": ["The face has rearranged under the bound molecule, in that 2 of its Ta–N bonds parted. The binding includes that, and no barrier to it was searched for.", "The single point of the bound molecule has a force of 0.12 eV/Å, where the run that made its structure had 0.02. That run had no spin, and the single point has moments."]}}, "HfO₂": {"doubts": ["Some of these results are doubtful; see the notes after them."], "whole_molecule": {"held_by": "1 bond between its Hf and the face's O, 1 bond between its N and the face's Hf and 1 hydrogen bond between its N and the face's H", "shortest_distances_Å": {"its Hf to the face's O": 2.13, "its N to the face's Hf": 2.33, "its N to the face's H": 1.88}, "its_most_stretched_bond": "Hf–N, by 11%", "bader_charge_of_the_bound_molecule_e": 0.07, "binding_energy_eV": {"r²SCAN+rVV10": -2.19, "rev-vdW-DF2": -1.83, "optB88-vdW": -2.14, "HSE06-D3(BJ)": -2.18, "ωB97M-V": -2.24, "spread": "0.41 eV (19%)"}, "vibrations": "calculated", "desorption": {"log10_rate_constant_per_second": {"r²SCAN+rVV10": [-2.5, 2.2, 5.5], "rev-vdW-DF2": [1.7, 5.7, 8.3], "optB88-vdW": [-1.9, 2.7, 5.9], "HSE06-D3(BJ)": [-2.4, 2.3, 5.5], "ωB97M-V": [-3.2, 1.7, 5.0], "spread": [4.9, 4.0, 3.3]}}}, "fastest_reaction_by_r²SCAN+rVV10_at_250_C": {"equation": "O–H* + Hf(NMe₂)₄ → O–Hf(NMe₂)₃* + HNMe₂", "doubts": ["Some of these results are doubtful; see the notes after them."], "sort": "exchange of its NMe₂ with the face's O–H", "lengths_at_its_top_Å": {"O–H, parting": 1.1, "H–N, forming": 1.5, "Hf–O, forming": 2.56}, "desorption_barrier_of_the_by_product_eV": {"r²SCAN+rVV10": 1.08, "rev-vdW-DF2": 0.94, "optB88-vdW": 1.08, "HSE06-D3(BJ)": 0.92, "ωB97M-V": 1.17, "spread": "0.25 eV (23%)"}, "vibrations": "calculated and estimated", "notes_on_the_results": {"doubts": ["Another proposed path, which might be lower, came to nothing in DFT."]}}, "other_reactions": [{"equation": "Hf(NMe₂)₄ → HfC₈H₂₄N₄(H)*, with what it took from the face in brackets", "no_result": "DFT followed it, but its top, its product or its rate was unsound, so its values are left out. As calculated it wasn't clearly faster than those that are given, though it might be."}, {"equation": "Hf(NMe₂)₄ → Hf(NMe₂)₃* + NMe₂*", "no_result": "DFT followed it, but its top, its product or its rate was unsound, so its values are left out. As calculated it wasn't clearly faster than those that are given, though it might be."}], "notes_on_the_results": {"doubts": ["The face has rearranged under the bound molecule, in that 1 of its Hf–O bonds parted. The binding includes that, and no barrier to it was searched for."]}}}, "inhibitor_on_the_clean_surfaces": {"TaN(100)": {"cell": "1.54 nm², 96 atoms before the gas, 3×3 k-points and 510 eV", "doubts": ["Some of these results are doubtful; see the notes after them."], "whole_molecule": {"held_by": "1 bond between its N and the face's Ta", "shortest_distances_Å": {"its N to the face's Ta": 2.46}, "its_most_stretched_bond": "Si–N, by 5%", "bader_charge_of_the_bound_molecule_e": -0.03, "binding_energy_eV": {"r²SCAN+rVV10": -1.44, "rev-vdW-DF2": -1.11, "optB88-vdW": -1.23, "spread": "0.33 eV (23%)"}, "vibrations": "calculated", "desorption": {"log10_prefactor_per_second_at_250_C": 19.9, "log10_rate_constant_per_second": {"r²SCAN+rVV10": [4.0, 7.0, 9.1], "rev-vdW-DF2": [7.9, 10.2, 11.7], "optB88-vdW": [6.4, 9.0, 10.7], "spread": [3.9, 3.2, 2.6]}}}, "fastest_reaction_by_r²SCAN+rVV10_at_250_C": {"equation": "SiMe₃(NMe₂) → C₅H₁₄NSi* + H*, by C–H scission, on the face's metal atoms", "sort": "scission of one of its C–H bonds on the face's metal atoms", "lengths_at_its_top_Å": {"C–H, parting": 1.45}, "bader_charge_of_the_gas's_atoms_at_its_end_e": -0.99, "vibrations": "calculated", "log10_prefactor_per_second_at_250_C": 12.4}, "other_reactions": [{"equation": "SiMe₃(NMe₂) → SiMe₃* + NMe₂*", "doubts": ["Some of these results are doubtful; see the notes after them."], "notes_on_the_results": {"doubts": ["At 250 °C its product mostly falls back.", "Its saddle is very loose, or another motion's."]}}], "notes_on_the_results": {"doubts": ["The single point of the bound molecule has a force of 0.18 eV/Å, where the run that made its structure had 0.02. That run had no spin, and the single point has moments."]}}, "HfO₂": {"whole_molecule": {"held_by": "1 bond between its N and the face's Hf", "shortest_distances_Å": {"its N to the face's Hf": 2.73}, "its_most_stretched_bond": "Si–N, by 4%", "bader_charge_of_the_bound_molecule_e": 0.02, "binding_energy_eV": {"r²SCAN+rVV10": -1.17, "rev-vdW-DF2": -0.89, "optB88-vdW": -1.18, "HSE06-D3(BJ)": -1.27, "ωB97M-V": -1.31, "spread": "0.42 eV (36%)"}, "vibrations": "calculated", "desorption": {"log10_prefactor_per_second_at_250_C": 19.3, "log10_rate_constant_per_second": {"r²SCAN+rVV10": [6.9, 9.3, 10.9], "rev-vdW-DF2": [10.4, 12.1, "at once"], "optB88-vdW": [6.9, 9.3, 10.9], "HSE06-D3(BJ)": [5.8, 8.4, 10.1], "ωB97M-V": [5.3, 8.0, 9.8], "spread": [5.1, 4.1, null]}}}, "fastest_reaction_by_r²SCAN+rVV10_at_250_C": {"equation": "O–H* + SiMe₃(NMe₂) → O–SiMe₃* + HNMe₂", "sort": "exchange of its NMe₂ with the face's O–H", "lengths_at_its_top_Å": {"O–H, parting": 1.67, "H–N, forming": 1.04, "Si–O, forming": 1.85}, "reaction_energy_with_the_by_product_in_the_gas_eV": {"r²SCAN+rVV10": -0.96, "rev-vdW-DF2": -0.85, "optB88-vdW": -0.94, "HSE06-D3(BJ)": -1.02, "ωB97M-V": -0.95, "spread": "0.17 eV (18%)"}, "desorption_barrier_of_the_by_product_eV": {"r²SCAN+rVV10": 0.95, "rev-vdW-DF2": 0.84, "optB88-vdW": 1.01, "HSE06-D3(BJ)": 0.97, "ωB97M-V": 0.93, "spread": "0.17 eV (18%)"}, "vibrations": "calculated", "log10_prefactor_per_second_at_250_C": 11.8}, "other_reactions": [{"equation": "SiMe₃(NMe₂) → SiMe₃* + NMe₂*, with further changes of bonds", "doubts": ["Some of these results are doubtful; see the notes after them."], "notes_on_the_results": {"doubts": ["Bonds other than its own changed too, and the energies include that.", "Its reaction energy is that of a lower form of the product, to which no way was calculated."]}}]}}, "inhibitor_layers": {"TaN(100)": {"form": "a layer of SiC₅H₁₄N from SiMe₃(NMe₂), held by C–Ta and N–Ta bonds (SiMe₃(NMe₂) → SiC₅H₁₄N* + ½ H₂)", "doubts": ["Some of these results are doubtful; see the notes after them."], "molecules_in_the_cell": 3, "molecules_per_nm2": 1.9, "height_Å": 5.0, "bonds_to_the_face": {"C–Ta": {"for_each_molecule": 1.0, "mean_Å": 2.24}, "N–Ta": {"for_each_molecule": 1.0, "mean_Å": 2.42}}, "share_of_the_face_hidden_from_above": 0.79, "widest_opening_from_above_Å": 4.8, "widest_opening_with_one_missing_Å": 5.1, "energy_of_adding_the_first_eV": {"r²SCAN+rVV10": -2.03, "rev-vdW-DF2": -1.69, "optB88-vdW": -1.85, "spread": "0.34 eV (17%)"}, "loss_by_heat": {"equation": "C₅H₁₄NSi* → CH₂* + C₄H₁₂NSi*", "doubts": ["Only the scission of one of each molecule's Si–C bonds was searched. Its other bonds may part far sooner.", "Some of these results are doubtful; see the notes after them."], "reaction_energy_eV": {"r²SCAN+rVV10": 1.32, "rev-vdW-DF2": 1.22, "optB88-vdW": 1.17, "spread": "0.15 eV (11%)"}, "vibrations": "calculated and estimated", "log10_rate_of_crossing_its_top_per_molecule_per_second": {"r²SCAN+rVV10": [-7.3, -3.5, -0.9], "rev-vdW-DF2": [-5.8, -2.2, 0.2], "optB88-vdW": [-6.3, -2.7, -0.2], "spread": [1.5, 1.3, 1.1]}, "notes_on_the_results": {"doubts": ["By r²SCAN+rVV10 at 250 °C its product mostly falls back, so its rate of crossing is an upper limit on its decomposing by this path.", "In C₅H₁₄NSi* → CH₂* + C₄H₁₂NSi* nothing was followed to the gas. Its products lie where the path ended, which may be far above their lowest places. So the molecule may decompose nearly as fast as it crosses that top."]}}, "loss_by_H₂O": {"equation": "C₅H₁₄NSi* + H₂O → SiMe₃(NMe₂) + OH*", "doubts": ["Some of these results are doubtful; see the notes after them."], "reaction_energy_with_the_by_product_in_the_gas_eV": {"r²SCAN+rVV10": -0.05, "rev-vdW-DF2": -0.24, "optB88-vdW": -0.12, "spread": "0.19 eV"}, "vibrations": "calculated", "log10_rate_per_molecule_per_second": {"r²SCAN+rVV10": [5.8, 5.7, 5.4], "rev-vdW-DF2": [5.6, 5.1, 4.6], "optB88-vdW": [5.6, 5.1, 4.5], "spread": [0.2, 0.6, 0.9]}, "notes_on_the_results": {"doubts": ["The layer is crowded, in that its weakest molecule gains 0.5 eV less than a lone one in r²SCAN+rVV10. Any one molecule's loss can relieve that, so a fast loss may only thin the layer.", "This is of H₂O's binding. The single point of the bound molecule, whose energy is the one used, lies 0.05 eV below the run that made its structure, so the two are probably in different electronic states."]}}, "notes_on_the_results": {"doubts": ["The program warned of the clean slab (uncompensated moments).", "The program warned of the cell with 1 molecule (density in vacuum).", "The program warned of the cell with 2 molecules (density in vacuum).", "The single point of the cell with 3 molecules lies 0.05 eV below its relaxation's last energy, so the two are in unlike electronic states.", "The program warned of the cell with 3 molecules (density in vacuum).", "The single point of the cell with 4 molecules lies 0.06 eV below its relaxation's last energy, so the two are in unlike electronic states.", "The program warned of the cell with 4 molecules (density in vacuum).", "The program warned of the layer with a hole (density in vacuum)."]}}, "HfO₂": {"height_Å": 3.5, "bonds_to_the_face": {"Si–O": {"for_each_molecule": 1.0, "mean_Å": 1.66}}, "share_of_the_face_hidden_from_above": 0.76, "widest_opening_from_above_Å": 3.5, "widest_opening_with_one_missing_Å": 5.1, "face's_protons_left_in_the_cell": {"O–H": 5}, "energy_of_adding_the_first_eV": {"r²SCAN+rVV10": -1.02, "rev-vdW-DF2": -0.89, "optB88-vdW": -1.01, "HSE06-D3(BJ)": -1.08, "ωB97M-V": -1.03, "spread": "0.19 eV (19%)"}, "loss_by_heat": {"equation": "C₃H₉OSi* + H* → C₃H₁₀OSi", "note": "In r²SCAN+rVV10 its top is crossed far faster than this, and the rate is set by the escape of what leaves.", "reaction_energy_with_the_by_product_adsorbed_eV": {"r²SCAN+rVV10": 0.79, "rev-vdW-DF2": 0.72, "optB88-vdW": 0.72, "HSE06-D3(BJ)": 0.78, "ωB97M-V": 0.82, "spread": "0.10 eV (13%)"}, "reaction_energy_with_the_by_product_in_the_gas_eV": {"r²SCAN+rVV10": 2.28, "rev-vdW-DF2": 2.02, "optB88-vdW": 2.25, "HSE06-D3(BJ)": 2.31, "ωB97M-V": 2.36, "spread": "0.34 eV (15%)"}, "vibrations": "calculated", "log10_rate_per_molecule_per_second": {"r²SCAN+rVV10": [-7.8, -2.8, 0.5], "rev-vdW-DF2": [-4.7, -0.3, 2.6], "optB88-vdW": [-7.4, 0.8], "HSE06-D3(BJ)": [-8.2, -3.1, 0.3], "ωB97M-V": [-8.7, -3.6, -0.1]}}, "loss_by_H₂O": {"equation": "C₃H₉OSi* + H₂O → C₃H₁₀OSi + OH*", "reaction_energy_with_the_by_product_in_the_gas_eV": {"r²SCAN+rVV10": 0.47, "rev-vdW-DF2": 0.45, "optB88-vdW": 0.6, "HSE06-D3(BJ)": 0.62, "ωB97M-V": 0.55, "spread": "0.17 eV (36%)"}, "vibrations": "calculated", "log10_rate_per_molecule_per_second": {"r²SCAN+rVV10": [0.6, 1.0, 1.1], "rev-vdW-DF2": [0.1, 0.3, 0.5], "optB88-vdW": [0.1, 0.5, 0.7], "HSE06-D3(BJ)": [-0.7, -0.3, 0.0], "ωB97M-V": [-0.4, 0.3, 0.5], "spread": [1.3, 1.3, 1.1]}}}}, "precursor_on_a_full_layer": {"TaN(100)": {"cell": "1.54 nm², with 159 atoms in the slab and its layer, 3×3 k-points and a cutoff of 510 eV", "not_searched": ["The clean face's reaction Hf(NMe₂)₄ → C₈H₂₃HfN₄* + H*, by C–H scission, with the H going to the face's N wasn't searched here."], "whole_molecule": {"held_by": "no bond or hydrogen bond, going by distances", "shortest_distances_Å": {"its H to the face's Ta": 2.71}, "height_of_its_Hf_above_the_undisturbed_layer's_highest_heavy_atom_Å": 1.2, "bader_charge_of_the_bound_molecule_e": -0.03, "binding_energy_eV": {"r²SCAN+rVV10": -0.98, "rev-vdW-DF2": -0.85, "optB88-vdW": -1.21, "spread": "0.36 eV (37%)"}, "vibrations": "estimated", "desorption": {"log10_prefactor_per_second_at_250_C": 19.1, "log10_rate_constant_per_second": {"r²SCAN+rVV10": [8.8, 10.8, 12.1], "rev-vdW-DF2": [10.3, 12.0, "at once"], "optB88-vdW": [5.9, 8.5, 10.2], "spread": [4.4, 3.5, null]}}}, "fastest_reaction_by_r²SCAN+rVV10_at_250_C": {"equation": "Hf(NMe₂)₄ → C₈H₂₃HfN₄* + H*, by C–H scission, on the face's metal atoms", "doubts": ["Some of these results are doubtful; see the notes after them."], "sort": "scission of one of its C–H bonds on the face's metal atoms", "lengths_at_its_top_Å": {"C–H, parting": 1.57}, "reaction_energy_eV": {"r²SCAN+rVV10": -1.62, "rev-vdW-DF2": -1.26, "optB88-vdW": -1.7, "spread": "0.44 eV (27%)"}, "vibrations": "estimated", "log10_prefactor_per_second_at_250_C": 11.6, "notes_on_the_results": {"doubts": ["The single point of the reaction's top lies 0.06 eV below the run that made its structure, so the two are probably in different electronic states."]}}}, "HfO₂": {"note": "These take the layer as given, though r²SCAN+rVV10 doesn't show it to stay at 350 °C.", "not_searched": ["The clean face's reaction Hf(NMe₂)₄ → Hf(NMe₂)₃* + NMe₂* wasn't searched here."], "whole_molecule": {"held_by": "no bond or hydrogen bond, going by distances", "shortest_distances_Å": {"its N to an inhibitor's H": 2.48}, "height_of_its_Hf_above_the_undisturbed_layer's_highest_heavy_atom_Å": 0.6, "bader_charge_of_the_bound_molecule_e": 0.01, "binding_energy_eV": {"r²SCAN+rVV10": -0.94, "rev-vdW-DF2": -0.76, "optB88-vdW": -1.22, "HSE06-D3(BJ)": -1.06, "ωB97M-V": -1.1, "spread": "0.46 eV (49%)"}, "vibrations": "estimated", "desorption": {"log10_prefactor_per_second_at_250_C": 19.1, "log10_rate_constant_per_second": {"r²SCAN+rVV10": [9.2, 11.1, 12.4], "rev-vdW-DF2": [11.4, 12.9, "at once"], "optB88-vdW": [5.9, 8.5, 10.1], "HSE06-D3(BJ)": [7.8, 10.0, 11.4], "ωB97M-V": [7.3, 9.6, 11.1], "spread": [5.5, 4.4, null]}}}, "fastest_reaction_by_r²SCAN+rVV10_at_250_C": {"equation": "Hf(NMe₂)₄ → HfC₈H₂₄N₄(H)*, with what it took from the face in brackets", "doubts": ["Some of these results are doubtful; see the notes after them."], "sort": "a reaction in which the face's O–H bond parts", "lengths_at_its_top_Å": {"O–H, parting": 1.2, "N–H, forming": 1.34}, "reaction_energy_eV": {"r²SCAN+rVV10": -0.79, "rev-vdW-DF2": -0.58, "optB88-vdW": -1.09, "HSE06-D3(BJ)": -0.82, "ωB97M-V": -0.91, "spread": "0.51 eV (65%)"}, "vibrations": "calculated and estimated", "log10_prefactor_per_second_at_250_C": 10.8, "notes_on_the_results": {"doubts": ["By r²SCAN+rVV10 at 250 °C its product mostly falls back, so its rate rests on the assumed further step, and would be higher if that is quicker.", "Its product has a HfC₈H₂₅N₄ with no bond to the face or the layer. Whether that would stay wasn't calculated."]}}, "other_reactions": [{"equation": "O–H* + Hf(NMe₂)₄ → O–Hf(NMe₂)₃* + HNMe₂", "doubts": ["Some of these results are doubtful; see the notes after them."], "notes_on_the_results": {"doubts": ["The search drew one of the face's own O atoms 2.1 Å up in the products, and the energies include that. No barrier to that was calculated.", "Other bonds changed too, or an inhibitor was pushed up, and the energies include that."]}}, {"equation": "O–[C₃H₉Si]* + Hf(NMe₂)₄ → O–Hf(NMe₂)₃* + [C₃H₉Si]NMe₂, where the inhibitor's group is in square brackets", "doubts": ["Some of these results are doubtful; see the notes after them."], "notes_on_the_results": {"doubts": ["Its saddle wasn't followed down to the reactants and the products.", "Other bonds changed too, or an inhibitor was pushed up, and the energies include that."]}}]}}, "precursor_on_a_layer_with_one_molecule_missing": {"TaN(100)": {"cell": "1.54 nm², with 138 atoms in the slab and its layer, 3×3 k-points and a cutoff of 510 eV", "not_searched": ["No further reaction was searched, since in the learned potential the precursor reacts freely with the face itself."], "whole_molecule": {"held_by": "bonding of its Hf to the face's N and bonding of its N to the face's Ta", "shortest_distances_Å": {"its N to the face's Ta": 2.24, "its Hf to the face's N": 2.26}, "height_of_its_Hf_above_the_undisturbed_layer's_highest_heavy_atom_Å": -1.8, "bader_charge_of_the_bound_molecule_e": -0.07, "binding_energy_eV": {"r²SCAN+rVV10": -1.71, "rev-vdW-DF2": -1.07, "optB88-vdW": -1.48, "spread": "0.64 eV (37%)"}, "vibrations": "estimated", "desorption": {"log10_prefactor_per_second_at_250_C": 25.5, "log10_rate_constant_per_second": {"r²SCAN+rVV10": [5.7, 9.5, 12.1], "rev-vdW-DF2": ["at once", "at once", "at once"], "optB88-vdW": [8.5, 11.8, "at once"]}}}, "fastest_reaction_by_r²SCAN+rVV10_at_250_C": {"equation": "Hf(NMe₂)₄ → C₈H₂₃HfN₄* + H*, by C–H scission, on the face's metal atoms", "doubts": ["Its product was made from a whole precursor that had reached the metal, by moving one H atom, and no path to that form was searched."], "sort": "scission of one of its C–H bonds on the face's metal atoms", "lengths_at_its_top_Å": {"C–H, parting": 1.73}, "reaction_energy_eV": {"r²SCAN+rVV10": -2.05, "rev-vdW-DF2": -1.26, "optB88-vdW": -1.75, "spread": "0.79 eV (39%)"}, "vibrations": "estimated", "log10_prefactor_per_second_at_250_C": 13.3}}, "HfO₂": {"note": "These take the layer as given, though r²SCAN+rVV10 doesn't show it to stay at 350 °C.", "not_searched": ["The clean face's reaction Hf(NMe₂)₄ → Hf(NMe₂)₃* + NMe₂* wasn't searched here."], "whole_molecule": {"held_by": "no bond or hydrogen bond, going by distances", "shortest_distances_Å": {"its H to the face's Hf": 2.69}, "height_of_its_Hf_above_the_undisturbed_layer's_highest_heavy_atom_Å": 0.2, "bader_charge_of_the_bound_molecule_e": 0.01, "binding_energy_eV": {"r²SCAN+rVV10": -1.04, "rev-vdW-DF2": -0.9, "optB88-vdW": -1.33, "HSE06-D3(BJ)": -1.25, "ωB97M-V": -1.15, "spread": "0.43 eV (41%)"}, "vibrations": "estimated", "desorption": {"log10_prefactor_per_second_at_250_C": 19.1, "log10_rate_constant_per_second": {"r²SCAN+rVV10": [8.1, 10.2, 11.6], "rev-vdW-DF2": [9.7, 11.5, 12.7], "optB88-vdW": [4.6, 7.4, 9.3], "HSE06-D3(BJ)": [5.6, 8.2, 9.9], "ωB97M-V": [6.8, 9.1, 10.7], "spread": [5.1, 4.1, 3.4]}}}, "other_reactions": [{"doubts": ["Its top is a structure with a sum of its reacting bonds' lengths held where, in DFT's own scan along that, the force on its spring changed sign.", "Some of these results are doubtful; see the notes after them."], "notes_on_the_results": {"doubts": ["Its top is a constrained structure, and no saddle.", "Other bonds changed too, or an inhibitor was pushed up, and the energies include that."]}}]}}, "comparison": {"about": "These are calculated steps on ideal slabs, and no forecast of whether or where a film grows, even where the methods agree. A rule that we built on such steps called 22 of 50 published cases of selective deposition rightly (44%), where always saying “no selectivity” gets 25. What follows comes from the same states as the rates above. The precursor's uptake is how often an empty site gains it for at least a second. Where the bound molecule stays that long, every collision is assumed to count, less any that a calculated saddle before that state turns back. Otherwise it's the collisions times the chance of its likeliest reaction that leaves its central atom there. It has a range where a product can fall back or carry that atom off, or where the whole molecule, if it ignored its neighbours, would fill most sites but leaves within a second, as the further step that uses that state up takes a second or no time. Where r²SCAN+rVV10 has a by-product leave within that second, its calculated exit is the further step, and gives no range. By our own criterion the inhibitor stays where a lone molecule takes the layer's form within 100 s at 100 Pa, and then can't return to the gas within a second. A form that loses an H to a metal, or an acidic one to a bare metallic nitride's N or a metal's adsorbed O (whose hop to the metal is assumed), stays instead unless it's over 0.2 eV uphill in free energy, with that H adsorbed or gone as H₂ at 0.1 Pa, and always where we lack the H's energy. The layer is then taken to be complete, unless heat removes one of its molecules, or takes one over the top of a scission on a metal (other than a β hydrogen's), within a second, which may only thin it, and the precursor then has no rate. Nor has it where a form that wouldn't last crosses such a top, or loses one of two fragments other than H, sooner than it returns to the gas. Otherwise, where no form stays the surface is taken to be clean, though a few molecules may still break there, and where only another form does, whose layer wasn't calculated, the precursor has no rate. A layer is full by our own cut-off on what a further molecule gains, and a missing molecule's site is as it was before the inhibitor came. Further bonds, cross-links and reactions of a molecule's leftover ligands are left out, and only a few sorts of loss were searched. A form that has given off a by-product is assumed not to return, though on a hydroxylated oxide it might, by taking a neighbouring OH's proton.", "the_inhibitor's_fate": {"TaN(100)": {"note": "These leave out a possible way of decomposing, which wasn't searched.", "r²SCAN+rVV10": ["stays", "stays", "stays"], "rev-vdW-DF2": ["stays", "stays", "may decompose"], "optB88-vdW": ["stays", "stays", "stays"]}, "HfO₂": {"r²SCAN+rVV10": ["stays", "stays", "thins or decomposes"], "rev-vdW-DF2": ["stays", "stays", "thins or decomposes"], "optB88-vdW": ["stays", "stays", "thins or decomposes"], "HSE06-D3(BJ)": ["stays", "stays", "thins or decomposes"], "ωB97M-V": ["stays", "stays", "stays"]}}, "log10_of_the_precursor's_uptake_on_TaN(100)_over_that_on_HfO₂": {"without the inhibitor": {"r²SCAN+rVV10": [0.0, 0.0, 0.0], "rev-vdW-DF2": [0.0, 0.0, 0.2], "optB88-vdW": [0.0, 0.0, 0.0], "spread": [0.0, 0.0, 0.2]}}, "at_250_C": {"the inhibitor": "By r²SCAN+rVV10, on TaN(100) the inhibitor stays, and on HfO₂ it stays. On TaN(100) H₂O removes a better-held molecule of the layer in very roughly 10^-6 s (C₅H₁₄NSi* + H₂O → SiMe₃(NMe₂) + OH*, +0.0 eV). What that leaves can differ from the calculated gap. On TaN(100) the layer may decompose far sooner than calculated, by a scission that wasn't searched. On HfO₂ heat removes a better-held molecule of the layer in about 10^3 s (C₃H₉OSi* + H* → C₃H₁₀OSi, +2.3 eV). What that leaves can differ from the calculated gap. On HfO₂ H₂O removes a better-held molecule of the layer in about 10^-1 s (C₃H₉OSi* + H₂O → C₃H₁₀OSi + OH*, +0.5 eV). What that leaves can differ from the calculated gap. On HfO₂ one more molecule would still lower the free energy, by about 0.8 eV, so a real layer is probably denser, and may block better. The film's own surface is like HfO₂, so in this model further doses of the inhibitor would fare on the film as they do there.", "without the inhibitor": "By r²SCAN+rVV10, on TaN(100) the precursor binds by 4.3 eV and stays, and is assumed to be taken up at every collision, which is an upper limit, as any barrier on its way in is left out. On TaN(100) the face has to rearrange to reach its bound state. On HfO₂ the precursor is taken up by reacting (O–H* + Hf(NMe₂)₄ → O–Hf(NMe₂)₃* + HNMe₂), at about 10^4 s⁻¹. Its calculated uptake is within tenfold on the two by all 3 methods. It's over 1 s⁻¹ on both by all 3 methods."}}, "run_times": {"about": "Measured hours of all the calculations that this pair draws on, most of which other records share. A card is a GPU.", "programs": ["dft", "dft", "PET-MAD-S 1.6.0", "dft-python", "simple-dftd3 1.7"], "r²SCAN+rVV10": {"core_hours": 7622.51}, "rev-vdW-DF2": {"core_hours": 367.81}, "optB88-vdW": {"core_hours": 337.64}, "HSE06-D3(BJ)": {"core_hours": 12.44, "card_hours": 0.41}, "ωB97M-V": {"core_hours": 35.39, "card_hours": 0.89}, "searches, and other runs": {"core_hours": 1286.79, "card_hours": 0.37}}}